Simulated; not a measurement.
{"material": "amorphous Hf₅₉Al₃₆Zr₅ oxide", "nominal_atomic_percent": {"Al": 12.77, "Hf": 20.92, "O": 64.54, "Zr": 1.77}, "how_its_cells_were_made": "The learned potential PET-MAD-S 1.6 cooled 6 melts of about 99 atoms (starting temperature 4000 to 4400 K) at 89 to 98 K/ps, with its pressure corrected to DFT's, to 45% of their starting temperature, and then to 300 K in a few ps. VASP, in r²SCAN+rVV10 without spin, then relaxed each glass's atoms and volume at 0 K. Springs kept the hot anions from pairing. So fast a quench leaves more disorder than a real glass has, and the composition may really crystallise or unmix.", "cell": "Number 5 of 6. One cell's values scatter about the glass's.", "atoms_in_the_cell": {"Al": 12, "Hf": 20, "O": 62, "Zr": 2}, "structure": {"method": "A learned potential's quench, last relaxed in r²SCAN+rVV10 by our DFT code.", "cubic_cell_side_angstrom": 10.469, "positions_angstrom": {"Al": [[8.82, 3.62, 9.07], [0.96, 10.31, 9.45], [7.77, 6.01, 10.16], [10.04, 5.81, 7.82], [5.6, 2.87, 5.25], [6.0, 6.91, 7.37], [6.03, 6.26, 4.62], [9.85, 2.25, 1.17], [10.23, 0.19, 4.15], [7.59, 9.86, 5.94], [7.77, 4.36, 6.27], [1.91, 1.55, 1.04]], "Hf": [[4.53, 6.09, 1.24], [2.66, 1.48, 6.11], [4.43, 9.22, 5.9], [0.9, 4.87, 1.96], [9.69, 8.54, 1.44], [7.32, 0.95, 9.27], [4.02, 8.47, 9.59], [5.33, 4.03, 8.52], [8.21, 4.78, 2.96], [6.47, 9.24, 1.07], [4.43, 0.73, 2.98], [3.93, 1.08, 9.07], [3.64, 4.5, 3.82], [7.64, 1.02, 3.17], [3.0, 6.67, 6.83], [9.33, 7.38, 4.7], [8.69, 8.69, 8.42], [10.26, 1.59, 7.3], [6.06, 3.13, 1.08], [1.19, 6.87, 9.89]], "O": [[8.12, 9.81, 10.14], [10.09, 10.28, 8.22], [2.66, 8.32, 5.9], [8.39, 2.06, 7.97], [4.75, 4.48, 10.47], [5.81, 4.44, 4.47], [7.17, 4.44, 9.25], [2.46, 7.71, 8.52], [9.67, 1.26, 2.77], [7.07, 5.97, 6.25], [7.32, 7.14, 8.66], [7.64, 6.66, 3.83], [8.36, 2.33, 0.06], [9.46, 4.1, 1.63], [4.97, 8.37, 7.79], [4.9, 7.04, 5.76], [1.53, 3.83, 3.73], [8.01, 9.6, 2.36], [10.19, 7.44, 8.42], [7.32, 10.18, 7.64], [2.91, 5.21, 2.12], [6.07, 1.43, 4.4], [8.64, 0.46, 4.99], [1.58, 4.93, 10.41], [0.02, 2.87, 8.98], [8.68, 8.49, 6.28], [5.69, 2.19, 9.58], [3.04, 7.23, 0.42], [0.41, 0.87, 0.34], [5.04, 9.4, 2.41], [5.37, 10.16, 9.86], [10.21, 8.9, 3.6], [2.9, 2.29, 10.27], [10.13, 5.75, 3.58], [3.54, 0.21, 4.73], [8.73, 3.95, 4.83], [9.41, 5.36, 9.58], [4.12, 0.42, 7.16], [5.54, 7.59, 0.27], [6.85, 5.16, 1.31], [4.66, 5.8, 7.96], [3.83, 2.84, 5.15], [2.69, 0.64, 2.21], [8.2, 7.46, 0.74], [1.39, 5.42, 7.94], [6.36, 3.32, 6.78], [10.3, 6.32, 6.06], [0.78, 0.77, 5.46], [0.4, 8.84, 10.34], [9.17, 4.35, 7.32], [7.41, 2.96, 2.64], [1.74, 1.13, 8.1], [1.01, 2.92, 1.48], [4.58, 2.93, 2.42], [3.65, 2.97, 7.92], [6.28, 0.99, 1.55], [0.34, 6.85, 1.36], [4.85, 6.23, 3.21], [1.16, 3.04, 6.53], [2.75, 10.06, 9.82], [2.53, 5.39, 5.35], [6.25, 9.26, 5.1]], "Zr": [[0.53, 4.52, 5.25], [1.85, 3.59, 8.92]]}}, "density": {"method": "The volume that VASP's r²SCAN+rVV10 gave after the learned potential's quench.", "known_error": "It was 4% from the measured density (root mean square) in 45 oxide glasses and dense films.", "g_per_cm3": 7.33}, "thermal_conductivity": {"method": "Calculated by the harmonic theory of Allen and Feldman, in r²SCAN+rVV10 without spin, by our plane-wave PAW DFT code. That relaxed the cell's atoms again at its volume, to 0.003 eV/Å, and found its force constants by perturbation theory, at 500 eV and Γ. They were interpolated to 4×4×4 wavevectors, with the long-ranged forces of the Born charges. A mode's diffusivity sums its couplings to the others by the heat flux, and we gave that sum's delta function a Gaussian's standard deviation of 1.3 meV, which is four spacings of the lower half of the modes. The modes have Bose–Einstein statistics, and the structure is frozen at every temperature. Anharmonicity, the long free paths of sound waves, any electrons' heat and a film's interfaces are left out.", "known_error": "It usually reads low, and it failed its check on films. For about 55 bulk oxide glasses at room temperature, it gave a median 0.8 of the measured value, and 0.65 to 1.1 for eight in ten. About a quarter of those were measured as diffusivities, which we multiplied by our own heat capacities. For 19 oxide and nitride films the median was 0.8 too, but that range was 0.5 to 1.6, and it predicted the changes between one laboratory's films no better than assuming none. In–Zn and In–Ga–Zn oxides read 0.45 to 0.75, and no oxide of Hf or Zr could be checked. Other temperatures are nearly unchecked, and the cold values can be much lower still, as Si₃N₄'s was at 100 K.", "at_300_k_w_per_m_k": 0.816, "along_x_y_and_z_at_300_k_w_per_m_k": [0.768, 0.844, 0.837], "by_temperature_w_per_m_k": {"100 K": 0.362, "150 K": 0.522, "200 K": 0.65, "250 K": 0.746, "300 K": 0.816, "400 K": 0.907, "500 K": 0.958, "600 K": 0.989}}, "dielectric_response": {"method": "Perturbation theory in r²SCAN+rVV10 by our DFT code, on a shifted 2×2×2 mesh, with the ions' part from the harmonic modes at Γ. One soft mode can dominate that part in a cell.", "known_error": "These weren't themselves checked against measurements. In 356 oxide cells both constants were a median 2% above those of a method in VASP, whose static constant erred by about 25% against measured oxides. That one was 1.6 to 1.8 times too high for five of nine films with much La or Zr, and only 0.4 to 0.6 of the four highest measured constants, those of Nb₂O₅, SrTa₂O₆, LaLuO₃ and a bismuth borate.", "electronic_dielectric_constant": 3.88, "static_dielectric_constant": 15.4, "mean_born_charges_e": {"Al": 2.97, "Hf": 4.79, "O": -2.28, "Zr": 4.92}}, "run_times": ["r²SCAN+rVV10 relaxation, perturbation theory with a field and Allen–Feldman sums in our DFT code (96 atoms): 616 s on 16 vCPUs (AMD EPYC)."]}